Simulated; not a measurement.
{"material": "amorphous In₇₀Sn₁₈W₁₂ oxide", "nominal_atomic_percent": {"In": 25.27, "O": 63.9, "Sn": 6.5, "W": 4.33}, "how_its_cells_were_made": "The learned potential PET-MAD-S 1.6 cooled 6 melts of about 102 atoms (starting temperature 3000 to 3400 K) at 69 to 200 K/ps, with its pressure corrected to DFT's, to 45% of their starting temperature, and then to 300 K in a few ps. VASP, in r²SCAN+rVV10 without spin, then relaxed each glass's atoms and volume at 0 K. Springs kept the hot anions from pairing. So fast a quench leaves more disorder than a real glass has, and the composition may really crystallise or unmix.", "cell": "Number 6 of 6. One cell's values scatter about the glass's.", "atoms_in_the_cell": {"In": 26, "O": 65, "Sn": 7, "W": 4}, "structure": {"method": "A learned potential's quench, last relaxed in r²SCAN+rVV10 by our DFT code.", "cubic_cell_side_angstrom": 11.075, "positions_angstrom": {"In": [[0.68, 7.46, 5.71], [1.01, 1.68, 2.99], [4.24, 0.86, 3.21], [6.01, 7.48, 8.76], [6.81, 10.01, 3.36], [3.89, 4.07, 4.69], [8.12, 7.95, 5.45], [10.44, 8.77, 2.64], [6.03, 3.94, 1.64], [4.37, 7.54, 5.87], [9.39, 10.99, 5.2], [2.11, 1.62, 7.48], [7.98, 3.51, 9.77], [8.42, 6.29, 0.49], [4.82, 0.4, 9.54], [9.57, 2.43, 7.17], [7.84, 11.06, 7.95], [2.13, 5.59, 8.17], [4.72, 10.8, 6.39], [0.91, 5.28, 2.4], [3.45, 6.54, 0.31], [1.65, 10.9, 11.07], [6.79, 2.28, 4.55], [0.54, 7.94, 10.79], [10.56, 9.44, 8.04], [9.52, 6.16, 8.11]], "O": [[2.66, 4.31, 6.39], [10.66, 7.54, 9.05], [9.79, 5.21, 2.01], [4.93, 2.83, 3.18], [8.46, 1.82, 8.79], [10.12, 2.22, 2.47], [0.45, 2.63, 6.61], [2.36, 7.3, 9.53], [4.43, 6.06, 4.41], [5.72, 3.64, 5.68], [3.69, 9.42, 5.13], [6.22, 8.14, 4.31], [6.37, 10.22, 10.33], [7.56, 2.6, 0.68], [3.6, 4.96, 9.81], [1.13, 9.67, 9.45], [1.78, 3.47, 3.79], [1.37, 1.61, 0.92], [8.87, 9.64, 3.71], [9.95, 0.2, 7.19], [1.37, 1.54, 9.52], [7.73, 0.98, 2.91], [5.12, 6.09, 7.34], [0.26, 5.62, 6.96], [4.49, 5.37, 1.78], [0.91, 4.12, 9.26], [4.89, 7.73, 10.49], [9.36, 6.99, 3.81], [2.5, 7.28, 6.87], [7.6, 6.86, 7.36], [8.45, 1.75, 5.56], [6.17, 4.5, 10.69], [1.54, 6.75, 1.12], [8.94, 9.92, 9.28], [1.35, 4.04, 0.84], [3.27, 10.95, 8.14], [6.99, 8.81, 1.52], [7.63, 9.91, 6.14], [4.71, 8.82, 7.66], [0.62, 9.53, 1.13], [10.06, 2.63, 10.9], [9.07, 11.05, 0.78], [5.41, 10.83, 1.99], [3.75, 2.72, 8.33], [1.11, 5.91, 4.34], [7.6, 7.55, 10.1], [1.29, 9.58, 6.74], [9.58, 8.03, 0.81], [4.21, 8.07, 1.97], [2.41, 0.1, 3.02], [7.66, 3.7, 3.18], [5.9, 0.67, 7.8], [3.63, 10.36, 10.85], [2.95, 0.95, 5.64], [7.18, 5.93, 2.17], [9.93, 8.07, 6.48], [8.61, 4.34, 7.35], [0.86, 8.75, 4.09], [9.97, 4.27, 4.63], [4.85, 2.23, 10.66], [6.23, 3.74, 8.34], [0.21, 0.41, 4.47], [5.73, 0.43, 4.64], [7.54, 5.73, 4.95], [9.12, 5.17, 10.01]], "Sn": [[8.15, 9.31, 10.96], [5.47, 6.84, 2.88], [2.66, 8.94, 8.24], [0.83, 4.27, 5.52], [5.12, 9.32, 0.68], [6.75, 5.01, 6.73], [1.87, 10.34, 4.86]], "W": [[4.8, 3.62, 9.48], [8.76, 1.55, 1.56], [8.8, 5.18, 3.62], [0.71, 2.95, 10.62]]}}, "density": {"method": "The volume that VASP's r²SCAN+rVV10 gave after the learned potential's quench.", "known_error": "It was 4% from the measured density (root mean square) in 45 oxide glasses and dense films.", "g_per_cm3": 6.83}, "thermal_conductivity": {"method": "Calculated by the harmonic theory of Allen and Feldman, in r²SCAN+rVV10 without spin, by our plane-wave PAW DFT code. That relaxed the cell's atoms again at its volume, to 0.003 eV/Å, and found its force constants by perturbation theory, at 500 eV and Γ. They were interpolated to 4×4×4 wavevectors, with the long-ranged forces of the Born charges. A mode's diffusivity sums its couplings to the others by the heat flux, and we gave that sum's delta function a Gaussian's standard deviation of 0.99 meV, which is four spacings of the lower half of the modes. The modes have Bose–Einstein statistics, and the structure is frozen at every temperature. Anharmonicity, the long free paths of sound waves, any electrons' heat and a film's interfaces are left out.", "known_error": "It usually reads low, and it failed its check on films. For about 55 bulk oxide glasses at room temperature, it gave a median 0.8 of the measured value, and 0.65 to 1.1 for eight in ten. About a quarter of those were measured as diffusivities, which we multiplied by our own heat capacities. For 19 oxide and nitride films the median was 0.8 too, but that range was 0.5 to 1.6, and it predicted the changes between one laboratory's films no better than assuming none. In–Zn and In–Ga–Zn oxides read 0.45 to 0.75, and no oxide of Hf or Zr could be checked. Other temperatures are nearly unchecked, and the cold values can be much lower still, as Si₃N₄'s was at 100 K.", "at_300_k_w_per_m_k": 0.718, "along_x_y_and_z_at_300_k_w_per_m_k": [0.686, 0.705, 0.764], "by_temperature_w_per_m_k": {"100 K": 0.416, "150 K": 0.539, "200 K": 0.622, "250 K": 0.679, "300 K": 0.718, "400 K": 0.766, "500 K": 0.792, "600 K": 0.807}}, "dielectric_response": {"method": "Perturbation theory in r²SCAN+rVV10 by our DFT code, on a shifted 2×2×2 mesh, with the ions' part from the harmonic modes at Γ. One soft mode can dominate that part in a cell.", "known_error": "These weren't themselves checked against measurements. In 356 oxide cells both constants were a median 2% above those of a method in VASP, whose static constant erred by about 25% against measured oxides. That one was 1.6 to 1.8 times too high for five of nine films with much La or Zr, and only 0.4 to 0.6 of the four highest measured constants, those of Nb₂O₅, SrTa₂O₆, LaLuO₃ and a bismuth borate.", "electronic_dielectric_constant": 4.33, "static_dielectric_constant": 15.8, "mean_born_charges_e": {"In": 3.36, "O": -2.12, "Sn": 4.07, "W": 5.59}}, "notes_on_the_results": {"remarks": ["1 of the 6 melts showed Bragg peaks at first, and ended amorphous only when cooled again, faster."]}, "run_times": ["r²SCAN+rVV10 relaxation, perturbation theory with a field and Allen–Feldman sums in our DFT code (102 atoms): 783 s on 16 vCPUs (AMD EPYC)."]}